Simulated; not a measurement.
{"formula": "KYSeS", "space_group": "R3m", "property": "spin–orbit splittings at the band edges", "method": {"name": "r²SCAN with spin–orbit coupling", "program": "dft", "known_error": "In our tests on 11 semiconductors with no atom heavier than tellurium, r²SCAN's split-off energies were typically 5% under the measured ones (in Carrier and Wei, arXiv:cond-mat/0403409), while its gaps are usually too narrow, and its spin splittings have had only one test against measurement (Sakano et al., arXiv:1205.3005)."}, "notes": ["The bands, and so the gap, were made self-consistent with spin–orbit coupling, with no atom moved.", "Coordinates of k are in the reciprocal axes of the conventional cell.", "The remaining notes are on the crystal's structure and ground state.", "The gap in r²SCAN+rVV10 is typically 20 to 30% too narrow, by our tests."], "caution": "Some of these results are doubtful; see the notes after them.", "values": {"r²SCAN_gap_without_the_coupling_eV": 2.42, "r²SCAN_gap_with_the_coupling_eV": 2.31, "valence_top_at": "Γ", "conduction_bottom_at": "zone-boundary point k = (0, 0.5, 1)", "valence_spin_splitting_meV": 0, "valence_spin_splitting_coefficient_α_eV_Å": "under 0.05", "conduction_spin_splitting_meV": 0, "conduction_spin_splitting_coefficient_α_eV_Å": "under 0.05"}, "structure": {"cell": {"a": 4.099, "c": 22.245}, "sites": [["K", "3a", 0, 0, 0], ["Y", "3a", 0, 0, 0.4945], ["Se", "3a", 0, 0, 0.2337], ["S", "3a", 0, 0, 0.7629]], "relaxed_in": "r²SCAN+rVV10", "starting_structure": "a calculated one from the Open Quantum Materials Database"}, "ground_state": {"method": "r²SCAN+rVV10", "program": "dft", "energy_above_hull_meV_per_atom": 5, "magnetic_order": "none"}, "notes_on_the_results": {"notes": ["Without the coupling, the valence edge at Γ has three levels within 399 meV. With it, the second pair of levels there lies 163 meV lower than the first, and the third 552 meV lower. The closest fit to one threefold level has a split-off energy of 293 meV. That doesn't count as a value, since levels so far apart may be unrelated, and fit by chance.", "Without the coupling, the conduction edge isn't a threefold level that lies clear of the other bands, so it gets no split-off energy.", "Spins at the valence edge: the band's two branches lie within 1 meV of each other. Near Γ they have no splitting that is linear in k, or one with a coefficient under 0.05 eV Å.", "Spins at the conduction edge: the band's two branches lie within 1 meV of each other. Near the zone-boundary point k = (0, 0.5, 1) they have no splitting that is linear in k, or one with a coefficient under 0.05 eV Å. The fit gives about 0.030, which is too small to be resolved here."]}, "run_times": {"this_property": ["r²SCAN single point, 2 runs (4 atoms): 3 s (100 k-points) and 4 s (392 k-points) on 4 vCPUs (AMD EPYC).", "r²SCAN single point with band energies, 2 runs (4 atoms, 100 k-points): 3 s (bands at 8 k-points) and 5 s (bands at 68 k-points) on 4 vCPUs (AMD EPYC).", "r²SCAN+SOC single point with band energies (4 atoms, 100 k-points, with a search for the band edges over many further k-points): 9 s on 16 vCPUs (Intel Xeon).", "Together these used 3.4 vCPU-minutes."]}}